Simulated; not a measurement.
{"formula": "CaCo2Ga9", "space_group": "P6/mmm", "property": "Bader charges", "method": {"name": "r²SCAN, with Bader's analysis of the density", "program": "our DFT code", "known_error": "In our tests on over 100 crystals, our DFT code's and VASP's mean charges of an element differed by 0.01 e in the median, and by about 0.3 e at most, in perchlorates, where our DFT code's match a calculation with all the electrons."}, "notes": ["Sites are numbered by element in the order of the structure's list, and are given only where an element's atoms differ by 0.05 e or more.", "A Bader charge is not an oxidation state: in a salt it's usually smaller, and in an alloy it also counts how the atoms share the space.", "Our own script averages the atoms' charges, and gives any maximum of the density on a bond between two like atoms of a non-metal or metalloid to those atoms.", "Electrons between the atoms, as in an electride, count as an atom's unless the density has a maximum there.", "The remaining notes are on the crystal's structure and ground state.", "r²SCAN puts the magnetic metals Cr, Fe and Co too low in energy beside many of their compounds, so one that has been made can seem unstable, most of all where that element is among its competing phases."], "structure": {"cell": {"a": 7.806, "c": 3.8}, "sites": [["Ca", "1a", 0, 0, 0], ["Co", "2c", "1/3", "2/3", 0], ["Ga", "3f", 0.5, 0, 0], ["Ga", "6m", 0.2071, 0.4142, 0.5]], "relaxed_in": "r²SCAN", "starting_structure": "a calculated one from the Alexandria database"}, "values": {"mean_charges_e": {"Ca": 1.43, "Co": -0.66, "Ga": -0.01}, "charges_of_unlike_sites_e": {"Ga1": 0.15, "Ga2": -0.1}, "mean_basin_volumes_Å3": {"Ca": 15.8, "Co": 13.2, "Ga": 17.6}}, "ground_state": {"method": "r²SCAN", "program": "our DFT code", "energy_above_hull_meV_per_atom": 14, "magnetic_order": "none"}, "run_times": {"this_property": ["Our DFT code, r²SCAN single point with Bader charges (12 atoms, 637 k-points): 47 s on 4 vCPUs (AMD EPYC)."]}}